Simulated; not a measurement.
{"material": "amorphous Ni₅₅P₂₃Ta₁₇W₅", "nominal_atomic_percent": {"Ni": 55.0, "P": 23.0, "Ta": 17.0, "W": 5.0}, "how_its_cells_were_made": "The learned potential PET-MAD-S 1.6 cooled 6 melts of about 100 atoms (starting temperature 2000 to 2200 K) at 22 to 24 K/ps, with its pressure corrected to DFT's, to 45% of their starting temperature, and then to 300 K in a few ps. VASP, in r²SCAN at one k-point, without spin, then relaxed each glass's atoms and volume at 0 K. So fast a quench leaves more disorder than a real glass has, and the composition may really crystallise or unmix.", "cell": "Number 3 of 6. One cell's values scatter about the glass's.", "atoms_in_the_cell": {"Ni": 55, "P": 23, "Ta": 17, "W": 5}, "structure": {"method": "A learned potential's quench, relaxed in r²SCAN by VASP.", "cubic_cell_side_angstrom": 10.747, "positions_angstrom": {"Ni": [[3.67, 7.78, 2.31], [3.0, 0.54, 6.9], [6.76, 7.6, 4.38], [1.57, 1.36, 1.29], [10.4, 3.11, 4.43], [0.2, 6.96, 5.72], [6.74, 7.19, 10.66], [9.96, 1.9, 0.26], [3.98, 5.22, 2.65], [9.11, 6.66, 7.27], [1.28, 1.86, 9.6], [10.25, 4.69, 6.49], [5.1, 10.74, 0.33], [4.71, 10.01, 2.63], [9.0, 1.28, 2.74], [5.02, 4.91, 7.4], [0.09, 8.74, 9.95], [8.53, 5.91, 9.6], [5.93, 6.78, 2.23], [9.21, 7.79, 0.8], [3.55, 3.45, 0.95], [8.59, 3.77, 2.88], [4.14, 4.21, 9.47], [2.74, 0.51, 3.35], [6.24, 5.39, 5.4], [4.77, 2.29, 3.17], [8.11, 3.33, 5.25], [9.15, 10.3, 10.64], [9.43, 4.23, 0.47], [7.47, 0.61, 4.91], [7.75, 5.54, 1.31], [7.66, 1.7, 7.13], [5.93, 2.81, 8.48], [7.1, 9.46, 0.48], [1.84, 10.27, 8.87], [1.05, 3.65, 0.55], [2.33, 7.9, 9.53], [10.37, 9.04, 7.45], [8.22, 9.39, 2.72], [0.13, 9.82, 1.8], [6.26, 4.35, 3.28], [1.88, 5.51, 9.85], [8.15, 2.83, 9.47], [6.42, 4.83, 9.85], [10.35, 7.85, 3.31], [9.9, 0.74, 5.66], [4.26, 7.08, 6.21], [3.39, 8.85, 4.55], [0.83, 9.32, 4.96], [5.28, 0.83, 7.33], [3.72, 2.86, 7.26], [4.89, 0.26, 5.01], [6.01, 6.98, 8.38], [6.61, 0.65, 2.28], [0.29, 6.76, 8.42]], "P": [[0.52, 0.05, 10.6], [3.41, 1.94, 5.02], [5.15, 8.63, 0.86], [4.11, 9.47, 6.47], [8.42, 10.34, 7.17], [1.94, 9.14, 2.94], [9.9, 10.31, 3.77], [10.56, 2.76, 2.23], [4.7, 6.77, 4.08], [8.23, 7.16, 2.69], [6.39, 9.71, 3.99], [7.16, 7.0, 6.52], [1.02, 4.71, 4.93], [9.53, 2.73, 6.82], [3.76, 1.31, 1.49], [7.02, 2.33, 3.57], [2.24, 3.55, 8.78], [5.64, 4.71, 1.21], [3.74, 6.57, 8.37], [0.94, 10.73, 6.78], [10.48, 6.16, 10.48], [2.22, 5.25, 1.48], [7.93, 1.19, 0.63]], "Ta": [[1.28, 2.56, 6.44], [10.54, 5.42, 2.38], [8.92, 8.65, 5.39], [6.87, 0.38, 9.18], [10.47, 3.96, 8.94], [8.29, 8.41, 9.03], [3.84, 1.45, 9.45], [9.97, 0.89, 8.49], [2.73, 9.71, 0.57], [2.05, 8.28, 7.05], [2.08, 3.22, 3.18], [4.6, 9.15, 8.94], [2.01, 6.77, 4.05], [8.75, 5.73, 4.65], [3.74, 4.5, 5.1], [7.63, 4.53, 7.57], [4.2, 6.5, 0.08]], "W": [[5.89, 2.48, 0.25], [6.41, 9.29, 6.65], [1.26, 7.44, 1.19], [5.76, 2.77, 5.77], [2.05, 5.39, 7.06]]}}, "density": {"method": "The volume that VASP's r²SCAN gave after the learned potential's quench.", "known_error": "Against 31 measured amorphous metals it was 3% high on average, and its root-mean-square error in a change was 9%.", "g_per_cm3": 10.6}, "resistivity": {"method": "Calculated by the Kubo–Greenwood formula, in r²SCAN without spin, by our plane-wave PAW DFT code, at 500 eV on a shifted 3×3×3 mesh. The formula's delta function is broadened to a half-width of 0.1 eV at 1/e of its height. The conductivity is averaged over the axes. The structure is VASP's relaxed one, with no thermal motion, so the temperature enters only by the Fermi function. Spin–orbit coupling, localisation beyond the cell, and a real sample's impurities, voids and surfaces are left out.", "known_error": "It narrowly missed our bar on 93 measured amorphous metals with under 40% of Mn, Fe and Co. It was about 10% low on average, and the root-mean-square error of the logarithm was 26% (32% among films), against 53% for one constant. By a split made afterwards, the 71 that are based on transition metals give 21% against 28%, with 83% of clearly different pairs in the right order, where our bar is 85%. All ten that measure over 300 µΩ cm came out at 0.4 to 0.7 of that. Only one of the 93 held nitrogen, and none was a boride or phosphide of an early transition metal.", "at_300_k_microohm_cm": 161.0, "at_other_broadenings_microohm_cm": {"0.05 eV": 160.0, "0.2 eV": 160.0, "0.4 eV": 170.0}, "notes_on_the_results": {"cautions": ["Among the checked alloys that were calculated at 100 to 200 µΩ cm, one constant did as well as this method (22%), so a small difference from another such alloy may not be real."]}}, "density_of_states": {"method": "Our sums over the same levels, in r²SCAN without spin, by our plane-wave PAW DFT code, each broadened by exp(−x²/s²) with s = 0.15 eV, and counting both spins.", "known_error": "It wasn't checked against measurements. A measured Sommerfeld coefficient is larger than the bare one, by the electrons' coupling to vibrations and spins.", "at_the_fermi_level_per_ev_and_atom": 0.68}, "run_times": ["r²SCAN ground state and Kubo–Greenwood sums in our DFT code (100 atoms): 230 s on 16 vCPUs (AMD EPYC)."]}